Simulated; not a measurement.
{"formula": "Ba2IrZn", "space_group": "R3m", "property": "Mössbauer parameters", "of": {"nucleus": "193Ir"}, "method": {"name": "r²SCAN+rVV10", "program": "our DFT code", "known_error": "In our tests its isomer shifts missed 7 measured ones by 0.12 mm/s on average, of a range of 2.5, but none was in an alloy."}, "notes": ["The parameters are for atoms at rest. They are calculated with harder PAW data than usual. Velocities are for the γ ray of 73 keV. The splitting has the sign of eQVzz, for the ground level's tabulated quadrupole moment Q of +751 mb (Stone, IAEA, INDC(NDS)-0833, 2021).", "The isomer shift is against Ir metal, from the density at the nucleus by a straight line that is fitted to the measured shifts of 7 sites. So few sites make the known error itself unsure, and five of them are complex ions, which we calculated in salts of our own choice. We have compared this nucleus's splitting with measurement in only one oxide, where they agreed.", "Spin–orbit coupling is left out, which can move the gradients at and beside Ir. In our tests it moved some heavy elements' by next to nothing, and Bi's in Bi₂Se₃ by over half.", "In our repeats, our DFT code's and VASP's largest splittings of this nucleus differed by over a quarter in 8 of 34 crystals."], "structure": {"cell": {"a": 4.428, "c": 25.463}, "sites": [["Ba", "3a", 0, 0, 0], ["Ba", "3a", 0, 0, 0.1626], ["Ir", "3a", 0, 0, 0.4145], ["Zn", "3a", 0, 0, 0.748]], "relaxed_in": "r²SCAN+rVV10", "starting_structure": "a calculated one from the Open Quantum Materials Database"}, "values": {"sites": {"Ir": {"isomer_shift_mm_per_s": 1.47}}}, "ground_state": {"method": "r²SCAN+rVV10", "program": "our DFT code", "energy_above_hull_meV_per_atom": 0, "magnetic_order": "none"}, "notes_on_the_results": {"notes": ["By Löwdin's projections, Ir's d orbitals hold 8.44 electrons, and dxy + dx²−y² − (dxz + dyz)/2 − dz² is −0.03, with z along the axis of Vzz. These counts move charge from anions to cations, so they compare only between sites with like neighbours, and to about 0.03 electron. A positive imbalance makes Vzz more positive, but uneven p orbitals, which aren't counted, often outweigh it."]}, "run_times": {"this_property": ["Our DFT code, r²SCAN+rVV10 single point with electric field gradients, 2 runs (4 atoms, 800 eV cutoff): 54 s (3,200 k-points) and 1.8 min (8,000 k-points) on 16 vCPUs (AMD EPYC).", "Our DFT code, r²SCAN+rVV10 single point (4 atoms, 1,728 k-points): 43 s on 4 vCPUs (AMD EPYC).", "Together these used 46 vCPU-minutes."]}}